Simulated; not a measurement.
{"step": "SiBrCl* → SiCl* + Br*", "face": "tetragonal MoSi₂(112)", "about": "Part of a network of reactions for the thermal atomic layer deposition of MoSi2 on itself. The slab was cut from the crystal at rev-vdW-DF2's lattice (a = 3.215, c = 7.867 Å), and is 8.3 Å thick, with its lowest 57% of atoms held and Si outermost. In rev-vdW-DF2 it had the lowest surface energy of 19 endings of 9 low-index faces that aren't polar, each in its smallest cell, at chemical potentials midway between those of the film's equilibria with its two neighbouring solids. In rev-vdW-DF2's tests of this slab with Cl, CO and an adatom, a finer k-mesh than the energies' moved an energy of adsorption by up to 0.02 eV (1.8%), a wider cell (where the site was the same) by 0.03 eV (2.3%), and more held layers by 0.09 eV (7.4%), where the percentages are of those energies' mean size. Its outer atoms shift off their symmetric places, in patterns that lie within 0.02 eV a cell of one another. The film is taken to be this form of the crystal, though it may grow in another, or be amorphous.", "method": "Plane-wave PAW DFT in our DFT code. rev-vdW-DF2 made the structures and vibrations, from starts that learned potentials proposed, and r²SCAN+rVV10, optB88-vdW and RPBE are single points on those structures. optB88-vdW is close kin to rev-vdW-DF2, so their agreement shows little, and RPBE has no dispersion, so it binds large fragments too weakly. A star marks what is adsorbed. Each fragment is alone in its cell on a clean face, where a film that grows is crowded and rough. Energies are electronic, with no zero-point energy unless they say so. The slab is Mo24Si60, with its lowest 48 atoms held, in a cell of 1.24 nm² by 25 Å, with a dipole correction. Its k-mesh is 2×2 shifted for structures and 3×3 for energies, which are extrapolated from a Gaussian smearing of 0.2 eV. Each energy had a search for lower electronic states. rev-vdW-DF2's also tested for a magnet, and the other methods have spin only where it found one. Wavenumbers are with the slab held still, so by the reduced mass the stretch of a bond to one of its atoms is too low, by up to about half where that atom is much the lighter. Reactants and products are each at their lowest found, and apart, from runs that aren't among those timed here. Atoms count as bonded within 1.22 times the sum of their covalent radii plus 0.1 Å, and hollows of different stacking aren't told apart.", "search": "The learned potential PET-MAD began 18 scans and 40 guesses with the bonds half made, and refined the lowest, which it also tried at 24 other places. Another learned potential climbed from 32 copies of the lowest tops. DFT tried 3 of the lowest paths, and a lower one may exist. Moves between sites and conformers are taken to be faster than the step. One calculator jumped between all these structures, which is the likely cause of any warning on its trajectory's energy.", "known_errors": ["Against 15 barriers of small molecules on Ru, Rh, Ir and NiAl, derived from measurements (three are those of functionals that match molecular beams, one of them RPBE), the mean absolute error was 0.41 eV (46% of the mean size) in rev-vdW-DF2, 0.50 (55%) in r²SCAN+rVV10, 0.35 (39%) in optB88-vdW and 0.16 (18%) in RPBE. On average rev-vdW-DF2 put the 7 from the gas 0.56 eV (77%) too low, the 5 splittings on the surface 0.29 eV (31%) too low and the 3 recombinations 0.28 eV (22%) too high. In rev-vdW-DF2, 29 differences between them of over 0.2 eV (0.87 on average) were 58% off, and 86% had the right sign. So rev-vdW-DF2 missed our pass mark (0.2 eV and 25%, with differences under 50% off and 85% right in sign). RPBE met it. Trends between faces are barely tested. No measured case had a halogen, a precursor or a large ligand, or was on Mo or a silicide.", "A random 162 steps were searched again on PET-MAD alone, about three times as hard and from another seed. In rev-vdW-DF2 its top was over 0.1 eV lower (about 14% of a typical barrier) in 24, and that much higher in 11. Only 10 of the lower ones were converged saddles that lead to the products, and those were at most 0.5 eV lower.", "As a test of the program alone, VASP made r²SCAN+rVV10 single points on the same structures for 1099 steps of smaller fragments without spin. Its barriers differed from our DFT code's by a mean 0.004 eV (0.6% of their mean size), and by at most 0.03."], "outcome": "The top is a saddle that was converged on DFT's forces, with a negative curvature along its mode. DFT relaxations from its two sides gave the structures before and after it. Those could stop at 0.05 eV/Å, so either may be a shelf and no true minimum.", "top_above_the_reactants_eV": {"rev-vdW-DF2": 0.16, "r²SCAN+rVV10": 0.22, "optB88-vdW": 0.18, "RPBE": 0.18, "range": "0.06 eV, 32% of their mean size (0.06 eV without RPBE)"}, "reaction_energy_eV": {"rev-vdW-DF2": -0.29, "r²SCAN+rVV10": -0.34, "optB88-vdW": -0.2, "RPBE": -0.4, "range": "0.20 eV, 65% of their mean size (0.14 eV without RPBE)", "signs": "agree"}, "rates": {"about": "By transition-state theory, at kT/h over the highest in free energy of the top and the two sides, with no tunnelling, diffusion or count of equivalent paths. Where two fragments meet, a constant is per site, and is to be multiplied by both coverages. The adsorbate's atoms vibrate harmonically on a rigid slab, with imaginary modes and those under 50 cm⁻¹ raised to that, which understates the entropy of what is loosely bound.", "°C": [200, 300, 400], "forward": {"rev-vdW-DF2_zero_point_change_to_the_top_eV": -0.01, "rev-vdW-DF2_prefactor_over_the_top_at_300_°C_per_s": "1.9e+12", "log10_rate_constant_per_s": {"rev-vdW-DF2": [10.7, 11.0, 11.2], "r²SCAN+rVV10": [10.1, 10.5, 10.8], "optB88-vdW": [10.4, 10.8, 11.0], "RPBE": [10.5, 10.8, 11.1], "range": [0.6, 0.5, 0.4], "range_without_RPBE": [0.6, 0.5, 0.4]}}, "backward": {"rev-vdW-DF2_zero_point_change_to_the_top_eV": 0.0, "rev-vdW-DF2_prefactor_over_the_top_at_300_°C_per_s": "1.1e+12", "log10_rate_constant_per_s": {"rev-vdW-DF2": [7.3, 8.1, 8.7], "r²SCAN+rVV10": [6.1, 7.1, 7.9], "optB88-vdW": [7.9, 8.6, 9.1], "RPBE": [5.9, 7.0, 7.7], "range": [2.0, 1.6, 1.4], "range_without_RPBE": [1.8, 1.5, 1.2]}}}, "in_rev-vdW-DF2": {"apart": {"SiBrCl*": "Si to 1 Mo and 1 Si", "Br*": "Br to 1 Si", "SiCl*": "Si to 1 Mo and 4 Si"}, "along_the_path": {"before": {"eV_against_the_top_on_the_structures_mesh": -0.15, "parting_Si2–Br3_Å": 2.29, "bonded": "Si to 1 Mo and 1 Si"}, "top": {"eV_against_the_top_on_the_structures_mesh": 0.0, "parting_Si2–Br3_Å": 2.46, "bonded": "Si to 1 Mo and 2 Si; Br to 1 Si"}, "after": {"eV_against_the_top_on_the_structures_mesh": -0.46, "parting_Si2–Br3_Å": 3.85, "bonded": "Si to 1 Mo and 2 Si; Br to 1 Si"}}, "at_the_top": {"bonds_to_the_slab_Å": {"Si2–Si(s)": [2.36, 2.77], "Si2–Mo(s)": [2.49], "Br3–Si(s)": [2.73]}, "own_bonds_Å": {"Cl1–Si2": 2.1, "Si2–Br3": 2.46}, "bader_charge_e": -0.34, "bader_charges_e": {"Cl1": -0.73, "Si2": 0.92, "Br3": -0.53}, "work_function_eV": {"clean": 4.58, "with_it": 4.8}, "d_band_centre_of_the_bonded_atoms_when_clean_eV": -0.28, "largest_move_of_a_slab_atom_Å": 0.42, "wavenumbers_cm-1": "27i 45 63 94 128 173 259 294 494", "structure_Å": "Cl1 0.00 0.00 2.60; Si2 1.22 -1.10 1.29; Br3 0.99 -3.25 2.47; Mo(s) 1.07 -1.60 -1.14; Si(s) 0.28 0.77 -0.52; Si(s) 3.18 -0.23 0.28; Si(s) -0.12 -3.47 -0.02"}}, "doubts": ["Some of these results are doubtful; see the notes after them."], "notes_on_the_results": {"doubts": ["SiCl* moves distant atoms of the slab by up to 0.44 Å, so its energy may include a change of the face itself."]}, "run_times": ["a search for a fragment's poses with the learned potential PET-MAD (87 atoms): 534 s on 16 vCPUs (AMD EPYC).", "a search for a step's saddles with the learned potential PET-MAD (87 atoms): 1,068 s on 16 vCPUs (AMD EPYC).", "rev-vdW-DF2 search for a saddle and its ends in our DFT code, with the learned potential PET-MAD choosing the steps, 2 runs (87 atoms): 350 to 1,142 s each on 16 vCPUs (AMD EPYC).", "rev-vdW-DF2 relaxation of a slab in our DFT code (84 atoms): 23 s on 16 vCPUs (AMD EPYC).", "rev-vdW-DF2 single point on a slab in our DFT code, with a search for lower electronic states, 3 runs (84 to 87 atoms): 16 to 312 s each on 16 vCPUs (AMD EPYC).", "r²SCAN+rVV10 single point on a slab in our DFT code, with a search for lower electronic states, 2 runs (84 to 87 atoms): 92 to 114 s each on 16 vCPUs (AMD EPYC).", "optB88-vdW single point on a slab in our DFT code, with a search for lower electronic states, 2 runs (84 to 87 atoms): 29 to 46 s each on 16 vCPUs (AMD EPYC).", "RPBE single point on a slab in our DFT code, with a search for lower electronic states, 2 runs (84 to 87 atoms): 39 to 41 s each on 16 vCPUs (AMD EPYC).", "searches for saddles and their ends with a learned potential, and not DFT (87 atoms): 18 s on one shared H100.", "rev-vdW-DF2 force constants of an adsorbate by finite differences in our DFT code (87 atoms): 226 s on 16 vCPUs (AMD EPYC)."]}